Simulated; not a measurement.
{"formula": "Ti6MoRh5", "space_group": "Cmmm", "property": "Bader charges", "method": {"name": "r²SCAN, with Bader's analysis of the density", "program": "our DFT code", "known_error": "In our tests on over 100 crystals, our DFT code's and VASP's mean charges of an element differed by 0.01 e in the median, and by about 0.3 e at most, in perchlorates, where our DFT code's match a calculation with all the electrons."}, "notes": ["Sites are numbered by element in the order of the structure's list, and are given only where an element's atoms differ by 0.05 e or more.", "A Bader charge is not an oxidation state: in a salt it's usually smaller, and in an alloy it also counts how the atoms share the space.", "Our own script averages the atoms' charges, and gives any maximum of the density on a bond between two like atoms of a non-metal or metalloid to those atoms.", "Electrons between the atoms, as in an electride, count as an atom's unless the density has a maximum there."], "structure": {"cell": {"a": 4.345, "b": 13.044, "c": 6.267}, "sites": [["Ti", "4k", 0, 0, 0.2473], ["Ti", "8n", 0, 0.3348, 0.2493], ["Mo", "2b", 0.5, 0, 0], ["Rh", "2c", 0.5, 0, 0.5], ["Rh", "4i", 0, 0.1694, 0], ["Rh", "4j", 0, 0.167, 0.5]], "relaxed_in": "r²SCAN", "starting_structure": "a calculated one from the Alexandria database"}, "values": {"mean_charges_e": {"Ti": 1.4, "Mo": -0.89, "Rh": -1.51}, "charges_of_unlike_sites_e": {"Rh1": -1.55, "Rh2": -1.57, "Rh3": -1.41}, "mean_basin_volumes_Å3": {"Ti": 9.6, "Mo": 19.2, "Rh": 20.2}}, "ground_state": {"method": "r²SCAN", "program": "our DFT code", "energy_above_hull_meV_per_atom": 8, "magnetic_order": "none"}, "run_times": {"this_property": ["Our DFT code, r²SCAN single point with Bader charges (12 atoms, 480 k-points): 42 s on 4 vCPUs (AMD EPYC)."]}}